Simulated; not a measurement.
{"formula": "MgIr4Sn6", "space_group": "I-42m", "property": "Mössbauer parameters", "of": {"nucleus": "193Ir"}, "method": {"name": "r²SCAN", "program": "dft", "known_error": "These runs use's own PAW data, which differ from the ground state's."}, "notes": ["Spin–orbit coupling is left out, which can move the gradients at and beside Ir and Sn. In our tests it moved some heavy elements' by next to nothing, and Bi's in Bi₂Se₃ by over half."], "values": {"sites": {"Ir": {"isomer_shift_mm_per_s": -0.72, "quadrupole_splitting_mm_per_s": 0.66, "Vzz_1e21_V_per_m2": 4.15, "asymmetry": 0.43, "Vzz_axis": "at right angles to c"}}}, "structure": {"cell": {"a": 6.912, "c": 9.723}, "sites": [["Mg", "2a", 0, 0, 0], ["Ir", "8i", 0.1888, 0.1888, 0.4233], ["Sn", "4c", 0, 0.5, 0], ["Sn", "8i", 0.1597, 0.1597, 0.7055]], "relaxed_in": "r²SCAN", "starting_structure": "a calculated one from the Alexandria database"}, "ground_state": {"method": "r²SCAN", "program": "dft", "energy_above_hull_meV_per_atom": 23, "magnetic_order": "none"}, "notes_on_the_results": {"notes": ["The parameters are for atoms at rest. Velocities are for the γ ray of 73 keV. The splitting has the sign of eQVzz, for the ground level's tabulated quadrupole moment Q of +751 mb (Stone, IAEA, INDC(NDS)-0833, 2021).", "At Ir, a coarser mesh of k-points changes the quadrupole splitting by 0.04 mm/s.", "By Löwdin's projections in the DFT code, Ir's d orbitals hold 8.26 electrons, and dxy + dx²−y² − (dxz + dyz)/2 − dz² is +0.11, with z along the axis of Vzz. These counts move charge from anions to cations, so they compare only between sites with like neighbours, and to about 0.03 electron. A positive imbalance makes Vzz more positive, but uneven p orbitals, which aren't counted, often outweigh it.", "The isomer shift is against Ir metal, from the density at the nucleus by a straight line that is fitted to the measured shifts of 7 sites. So few sites make the known error itself unsure, and five of them are complex ions, which we calculated in salts of our own choice."]}, "run_times": {"this_property": ["r²SCAN single point with electric field gradients (11 atoms, 9×9×9 k-mesh): 2.2 min on 4 vCPUs (Intel Xeon).", "r²SCAN single point with electric field gradients on a coarser k-mesh as a check (11 atoms, 7×7×7 k-mesh): 46 s on 4 vCPUs (Intel Xeon).", "r²SCAN single point (11 atoms, 7×7×7 k-mesh): 36 s on 4 vCPUs (AMD EPYC).", "Together these used 14 vCPU-minutes."]}}